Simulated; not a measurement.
{"material": "amorphous SiO₂/largely crystalline HfO₂ with an oxide layer of 50% Dy and 50% Pr", "family": "dipole layers between amorphous silica and largely crystalline hafnia", "design": {"dopant": "Pr", "codopant": "Dy", "share": 50}, "added_cations_1e14_per_cm2": {"Dy": 3.63, "Pr": 3.63}, "method": "Learned potentials made this structure. NEP89 quenched the two films, and PET-MAD relaxed them, and then, with every mass set to 25 u, melted the middle of the stack at 5000 K, held it at 3200 K for 4.5 ps, cooled it to 1400 K in 9 ps and then to 100 K, and relaxed it. r²SCAN in our DFT code at 500 eV (PAW, Γ point, dipole correction) then relaxed it for up to 12 steps, towards 0.12 eV/Å. Atoms tagged 0 stayed where the potentials put them, and those tagged 2 moved as one body. The undoped stacks' and crystalline oxides' values were calculated beforehand in our DFT code, with the same PAW files. A threshold shift is the vacuum step of a blank, which is the same stack with a layer of HfO₂, less this stack's. The learned potential is poor for open 4f shells, so it melted Y in place of Dy, and only the DFT relaxation tells the two apart. There Dy is trivalent, with its 4f electrons held in the core, so their levels are left out of the gap. The learned potential is poor for open 4f shells, so it melted La in place of Pr, and only the DFT relaxation tells the two apart. There Pr is trivalent, with its 4f electrons held in the core, so their levels are left out of the gap.", "check_against_measurements": "This method missed its check: for six elements, differences between mean shifts were 0.32 V off, where 0.25 was allowed and predicting no change gives 0.44. That supports a large change's direction, and not its size. The other quantities are unchecked. Measured with Dy alone, in other stacks: about −0.25 V from a 1 nm cap, of which an unknown share reached the interface (Van Elshocht et al., Journal of Vacuum Science and Technology B 27, 209, 2009). No measured shift was compared for Pr.", "limits": "There is no silicon channel, gate metal or fixed charge, and the layer was put at the interface by hand. The potentials have no explicit long-range electrostatics. PET-MAD's energies favour large dipoles more than r²SCAN's do, so it probably exaggerates differences between layers. The slab's free faces can set its gap. The melt's height is fixed by an assumed volume for each oxide, which the added thickness mostly repeats.", "note": "This is one small glass. Its step scatters from glass to glass by 0.6 to 1.2 V, depending on the layer, so only the mean of many is a prediction. A state's shares are as our DFT code divides it among the atoms, and another division would give other shares.", "caution": "Some of these results are doubtful; see the notes after them.", "zero_of_the_shifts": "The blank only adds HfO₂ to HfO₂, which should shift nothing, yet its vacuum step lies 0.26 ± 0.05 V from that of the stack with no layer, for an unknown cause. So the zero of these shifts is unsure by about that much, and those from the blank were mostly more negative than the measured ones.", "threshold_shift_of_all_cells_V": {"mean": -0.549, "standard_error": 0.068, "cells": 128, "mean_from_the_stack_with_no_layer": -0.284}, "r2SCAN": {"vacuum_step_hafnia_less_silica_eV": -0.993, "slab_gap_eV": 4.111, "highest_filled_state_shares": {"O": 0.94, "Si": 0.01, "Hf": 0.02, "Dy": 0.02, "Pr": 0.01}, "lowest_empty_state_shares": {"O": 0.43, "Si": 0.0, "Hf": 0.57, "Dy": 0.0, "Pr": 0.0}, "threshold_shift_V": -0.005, "largest_force_left_eV_per_angstrom": 0.066, "dopants": {"Dy": {"effective_coordination_number": 5.37, "oxygen_bond_angstrom": 2.246, "share_of_its_oxygens_on_Si": 0.32, "share_of_its_oxygens_on_Hf": 0.79}, "Pr": {"effective_coordination_number": 5.6, "oxygen_bond_angstrom": 2.417, "share_of_its_oxygens_on_Si": 0.45, "share_of_its_oxygens_on_Hf": 0.65}}, "Si_O_Si_bridges": 42, "oxygens_on_one_Si": 12, "O_O_bonds": 0}, "structure_from_the_learned_potentials": {"cell_angstrom": [10.5, 10.5, 30.0], "elements": "O O Si Si Si Si O Si O O O Si O O O O O O O O Si Si Si Si O O O O O O O Si O O O O O O Si O Si O O O Si Si Si Si O O Si Si Si O O O Si O O O O O O Si Si Si O O O O O O Hf O O O Hf O Hf O O Hf Hf O Hf O O O O Hf O Hf Hf O O O O O O O O O O O O O O O O Hf O O Hf Hf O Hf O O O O Hf Hf Hf O Hf Hf Hf Hf O O O O O O Hf O O O O Hf Hf O O Hf O Dy O Pr Pr O O O O Pr O O O Dy O Dy O Dy O Pr", "tags": "01000011111001110101001001000010001001101101101111101111101100010011000011211122222122212221112211222121211111121222211212121221121122211211212111111111111111111111", "positions_angstrom": [[1.488, 1.186, 7.271], [3.617, 1.266, 10.494], [5.208, 3.607, 6.615], [2.001, 6.512, 8.836], [0.108, 1.765, 7.965], [2.524, 10.424, 7.045], [0.689, 8.089, 14.93], [10.466, 9.877, 11.811], [3.963, 2.953, 12.464], [2.923, 0.78, 13.217], [5.387, 0.584, 12.285], [10.142, 4.735, 8.265], [2.964, 9.984, 8.564], [8.345, 7.257, 10.229], [7.248, 9.462, 11.244], [0.172, 6.395, 18.237], [0.076, 7.246, 5.471], [2.117, 6.847, 13.074], [6.92, 10.474, 6.483], [0.881, 3.515, 18.631], [5.449, 0.636, 6.817], [6.545, 5.991, 6.756], [4.9, 4.262, 12.099], [3.738, 6.014, 6.48], [5.057, 3.62, 8.231], [6.925, 3.867, 9.938], [7.717, 6.801, 6.0], [5.443, 2.107, 6.138], [2.614, 6.814, 5.647], [1.752, 9.341, 6.113], [2.264, 7.034, 10.338], [5.653, 4.68, 9.294], [9.348, 0.839, 7.456], [1.266, 7.563, 7.84], [8.045, 5.795, 17.772], [9.539, 5.99, 7.444], [3.376, 6.123, 8.065], [4.759, 9.443, 10.394], [9.184, 5.995, 10.804], [9.103, 8.836, 6.586], [5.693, 9.556, 11.744], [0.153, 1.996, 9.596], [10.342, 3.314, 7.485], [9.733, 9.471, 10.451], [7.647, 3.729, 11.369], [9.23, 7.217, 6.4], [3.942, 1.331, 12.121], [9.375, 6.591, 17.247], [4.714, 4.921, 10.6], [9.335, 4.817, 9.681], [10.33, 2.321, 11.197], [4.172, 0.146, 9.442], [1.451, 7.361, 11.694], [8.681, 2.486, 11.379], [10.48, 6.633, 11.571], [1.338, 8.976, 11.856], [1.952, 7.123, 14.704], [7.96, 9.428, 8.68], [0.447, 3.484, 12.124], [9.721, 9.605, 13.192], [6.523, 4.466, 6.189], [3.907, 4.44, 6.052], [3.986, 0.092, 6.297], [8.259, 8.888, 10.146], [1.427, 7.761, 6.223], [8.323, 10.082, 7.254], [6.388, 3.646, 12.393], [4.449, 5.263, 13.24], [5.176, 6.732, 6.29], [1.083, 5.178, 8.876], [6.45, 5.825, 8.407], [5.37, 0.556, 8.437], [0.345, 3.086, 20.545], [3.582, 2.1, 18.574], [7.493, 4.255, 22.706], [2.091, 3.17, 16.301], [5.44, 2.024, 17.684], [7.434, 1.215, 17.77], [7.494, 8.036, 24.085], [0.498, 6.79, 22.504], [3.993, 4.261, 22.716], [5.744, 5.372, 22.99], [3.992, 8.039, 24.091], [9.152, 0.068, 20.951], [5.744, 0.128, 22.998], [0.493, 4.26, 22.716], [9.243, 1.49, 24.478], [8.009, 10.281, 15.588], [2.242, 1.495, 24.486], [3.993, 2.791, 24.109], [5.744, 1.492, 24.476], [0.336, 6.884, 20.322], [7.291, 8.548, 20.72], [0.976, 1.149, 19.706], [2.244, 9.187, 24.522], [2.243, 3.94, 24.529], [5.253, 10.358, 17.78], [8.821, 2.611, 20.09], [9.24, 3.936, 24.527], [0.496, 9.514, 22.706], [3.986, 1.542, 22.523], [5.908, 7.538, 19.869], [2.242, 6.745, 24.469], [7.239, 6.351, 14.728], [7.492, 1.538, 22.52], [2.133, 3.379, 21.162], [10.422, 1.769, 14.944], [10.255, 0.703, 17.482], [6.026, 2.433, 19.864], [7.477, 1.117, 20.075], [9.743, 5.058, 20.758], [3.981, 6.79, 22.505], [10.234, 10.119, 19.324], [0.495, 8.037, 24.09], [5.745, 9.183, 24.517], [2.243, 0.133, 23.003], [7.493, 9.51, 22.699], [6.465, 3.782, 17.746], [2.466, 10.494, 16.799], [3.992, 9.514, 22.706], [3.881, 8.994, 17.078], [0.493, 2.79, 24.11], [1.778, 1.755, 17.798], [9.244, 6.74, 24.458], [7.106, 4.856, 16.162], [9.243, 5.371, 22.99], [2.243, 5.377, 22.994], [4.1, 6.55, 20.039], [6.132, 10.325, 20.92], [5.746, 3.937, 24.528], [7.939, 9.68, 19.063], [2.206, 6.164, 20.749], [5.742, 6.743, 24.456], [0.495, 1.542, 22.523], [7.493, 2.788, 24.106], [9.024, 7.7, 20.409], [8.334, 3.337, 15.54], [9.242, 9.181, 24.516], [8.824, 8.123, 16.994], [8.865, 1.465, 16.2], [9.245, 0.127, 22.999], [0.36, 0.93, 11.875], [7.492, 6.784, 22.502], [7.081, 9.545, 17.216], [1.99, 5.626, 15.346], [2.031, 5.104, 17.639], [9.669, 5.88, 15.805], [8.805, 8.011, 14.539], [7.491, 4.582, 19.765], [0.955, 8.705, 19.688], [8.38, 5.125, 11.92], [5.717, 8.349, 16.306], [3.438, 7.64, 18.394], [1.376, 10.462, 14.558], [5.493, 8.443, 12.856], [5.474, 5.133, 20.907], [3.764, 4.944, 18.929], [3.834, 3.705, 14.917], [5.042, 2.247, 15.816], [5.195, 7.009, 14.429], [5.127, 5.149, 15.819], [4.087, 3.268, 20.516], [3.23, 7.997, 15.283], [10.463, 3.995, 14.365]]}, "structure_after_r2SCAN": {"cell_angstrom": [10.5, 10.5, 30.0], "elements": "O O Si Si Si Si O Si O O O Si O O O O O O O O Si Si Si Si O O O O O O O Si O O O O O O Si O Si O O O Si Si Si Si O O Si Si Si O O O Si O O O O O O Si Si Si O O O O O O Hf O O O Hf O Hf O O Hf Hf O Hf O O O O Hf O Hf Hf O O O O O O O O O O O O O O O O Hf O O Hf Hf O Hf O O O O Hf Hf Hf O Hf Hf Hf Hf O O O O O O Hf O O O O Hf Hf O O Hf O Dy O Pr Pr O O O O Pr O O O Dy O Dy O Dy O Pr", "tags": "01000011111001110101001001000010001001101101101111101111101100010011000011211122222122212221112211222121211111121222211212121221121122211211212111111111111111111111", "positions_angstrom": [[1.488, 1.186, 7.271], [3.604, 1.252, 10.478], [5.208, 3.607, 6.615], [2.001, 6.512, 8.836], [0.108, 1.765, 7.965], [2.524, 10.424, 7.045], [0.485, 7.895, 14.775], [10.404, 9.809, 11.747], [3.934, 2.896, 12.405], [2.853, 0.729, 13.16], [5.362, 0.552, 12.289], [10.142, 4.735, 8.265], [2.964, 9.984, 8.564], [8.242, 7.231, 10.226], [7.258, 9.499, 11.218], [-0.1, 6.199, 18.019], [0.076, 7.246, 5.471], [2.057, 6.737, 12.974], [6.92, 10.474, 6.483], [0.499, 3.296, 18.365], [5.449, 0.636, 6.817], [6.545, 5.991, 6.756], [4.837, 4.219, 12.046], [3.738, 6.014, 6.48], [5.057, 3.62, 8.231], [6.915, 3.854, 9.935], [7.717, 6.801, 6.0], [5.443, 2.107, 6.138], [2.614, 6.814, 5.647], [1.752, 9.341, 6.113], [2.275, 7.059, 10.313], [5.653, 4.68, 9.294], [9.348, 0.839, 7.456], [1.266, 7.563, 7.84], [7.808, 5.546, 17.54], [9.539, 5.99, 7.444], [3.376, 6.123, 8.065], [4.765, 9.435, 10.382], [9.127, 5.982, 10.763], [9.103, 8.836, 6.586], [5.702, 9.542, 11.731], [0.126, 1.988, 9.592], [10.342, 3.314, 7.485], [9.754, 9.365, 10.364], [7.612, 3.717, 11.378], [9.23, 7.217, 6.4], [3.904, 1.272, 12.109], [9.116, 6.37, 17.02], [4.684, 4.908, 10.562], [9.305, 4.808, 9.652], [10.297, 2.283, 11.197], [4.172, 0.146, 9.442], [1.407, 7.336, 11.639], [8.647, 2.476, 11.384], [10.435, 6.646, 11.459], [1.308, 8.948, 11.87], [1.778, 6.979, 14.578], [7.96, 9.428, 8.68], [0.434, 3.414, 12.135], [9.612, 9.493, 13.08], [6.523, 4.466, 6.189], [3.907, 4.44, 6.052], [3.986, 0.092, 6.297], [8.236, 8.862, 10.13], [1.427, 7.761, 6.223], [8.323, 10.082, 7.254], [6.339, 3.655, 12.385], [4.274, 5.218, 13.123], [5.176, 6.732, 6.29], [1.083, 5.178, 8.876], [6.45, 5.825, 8.407], [5.37, 0.556, 8.437], [-0.02, 2.855, 20.281], [3.214, 1.933, 18.288], [7.138, 4.056, 22.411], [1.715, 3.041, 16.046], [5.098, 1.832, 17.415], [7.114, 0.998, 17.474], [7.139, 7.837, 23.79], [0.143, 6.59, 22.208], [3.638, 4.062, 22.42], [5.389, 5.172, 22.694], [3.636, 7.84, 23.796], [8.8, -0.117, 20.668], [5.389, -0.072, 22.703], [0.138, 4.061, 22.42], [8.888, 1.291, 24.183], [7.714, 9.995, 15.316], [1.887, 1.296, 24.19], [3.638, 2.592, 23.814], [5.388, 1.293, 24.18], [0.026, 6.695, 20.072], [6.962, 8.337, 20.462], [0.621, 0.911, 19.438], [1.888, 8.988, 24.227], [1.888, 3.74, 24.233], [4.946, 10.198, 17.535], [8.457, 2.401, 19.832], [8.885, 3.736, 24.232], [0.141, 9.315, 22.41], [3.631, 1.343, 22.227], [5.607, 7.29, 19.618], [1.887, 6.546, 24.174], [7.032, 6.207, 14.594], [7.137, 1.338, 22.225], [1.772, 3.094, 20.887], [10.255, 1.449, 14.856], [9.882, 0.405, 17.286], [5.672, 2.206, 19.588], [7.134, 0.899, 19.757], [9.353, 4.886, 20.489], [3.626, 6.591, 22.21], [9.892, 9.822, 19.088], [0.14, 7.838, 23.795], [5.39, 8.984, 24.222], [1.888, -0.066, 22.708], [7.138, 9.311, 22.404], [6.211, 3.541, 17.482], [2.149, 10.299, 16.615], [3.636, 9.315, 22.41], [3.58, 8.812, 16.935], [0.138, 2.591, 23.815], [1.399, 1.541, 17.564], [8.889, 6.541, 24.162], [6.876, 4.624, 15.92], [8.888, 5.172, 22.694], [1.888, 5.178, 22.699], [3.78, 6.329, 19.792], [5.791, 10.1, 20.625], [5.391, 3.738, 24.233], [7.592, 9.449, 18.801], [1.868, 5.867, 20.465], [5.386, 6.544, 24.161], [0.14, 1.343, 22.228], [7.138, 2.589, 23.811], [8.77, 7.624, 20.134], [8.15, 3.099, 15.335], [8.887, 8.981, 24.22], [8.584, 7.906, 16.783], [8.582, 1.185, 15.936], [8.89, -0.072, 22.703], [0.283, 0.861, 11.835], [7.136, 6.584, 22.206], [6.777, 9.332, 16.972], [1.853, 5.494, 15.223], [1.708, 4.902, 17.467], [9.492, 5.686, 15.59], [8.635, 7.85, 14.377], [7.14, 4.334, 19.505], [0.717, 8.495, 19.474], [8.351, 5.118, 11.9], [5.404, 8.092, 16.233], [3.104, 7.424, 18.193], [1.26, 10.234, 14.387], [5.54, 8.399, 12.822], [5.142, 4.909, 20.635], [3.476, 4.726, 18.668], [3.542, 3.637, 14.719], [4.695, 2.101, 15.564], [5.022, 6.91, 14.316], [4.919, 4.983, 15.633], [3.742, 3.061, 20.241], [3.011, 7.932, 15.109], [10.364, 3.734, 14.408]]}, "notes_on_the_results": {"known_limit": "Where our DFT code holds a lanthanide's 4f shell in the core, it uses pslibrary's PAW files with an added f projector. That projector was set by agreement with VASP, so a repeat in VASP isn't wholly independent. "}, "run_times": ["melt and quench of 2 cells with the learned potential PET-MAD, 64 runs (164 atoms): 3,172 to 6,674 s each on 4 vCPUs (AMD EPYC, Intel Xeon).", "r²SCAN relaxation in our DFT code, 128 runs (164 atoms): 151 to 1,107 s each on 16 vCPUs (AMD EPYC, Intel Xeon).", "HSE06 single point in our DFT code, 4 runs (164 atoms): 592 to 872 s each on 16 vCPUs (AMD EPYC, Intel Xeon)."]}